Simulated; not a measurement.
{"formula": "HgGa2S4", "space_group": "I-4", "property": "elastic stiffness", "method": {"name": "r²SCAN, from the stresses under strains of about 1% with the atoms relaxed, at 0 K", "program": "dft", "known_error": "In our tests of r²SCAN on semiconductors and insulators without moments, the bulk modulus was typically 6% from the measured one (167 crystals), and the shear modulus 4%, mostly too high (57)."}, "notes": ["The constants are the independent ones, in Voigt's notation, with x along a and y in the plane of a and b.", "The first three moduli are a polycrystal's, as Hill's means of Reuss's and Voigt's bounds, and they give the sound speeds and the Debye temperature. The hydrostatic bulk modulus is a single crystal's, in the limit of zero pressure. The minimum conductivity is Cahill's estimate of what vibrations alone would carry in the same solid fully disordered, at high temperature, and isn't the crystal's.", "An elastically stable crystal can still have unstable vibrations.", "The values leave out spin–orbit coupling.", "The remaining notes are on the crystal's structure and ground state.", "The gap in r²SCAN is typically 20 to 30% too narrow, by our tests."], "caution": "The crystal's structure or ground state is in some doubt; see the notes after the results.", "values": {"bulk_modulus_GPa": 43.5, "shear_modulus_GPa": 23.2, "young_modulus_GPa": 59.1, "poisson_ratio": 0.27, "elastically_stable": true, "elastic_constants_GPa": {"C11": 62.2, "C12": 29.6, "C13": 36.6, "C33": 62.8, "C44": 33.6, "C66": 31.4, "C16": 1.5}, "density_g_per_cm3": 4.85, "hydrostatic_bulk_modulus_GPa": 43.4, "bulk_modulus_bounds_GPa": [43.4, 43.6], "shear_modulus_bounds_GPa": [21.0, 25.3], "universal_anisotropy_index": 1.0, "bulk_over_shear_modulus": 1.88, "young_moduli_along_x_y_z_GPa": [39.1, 39.1, 33.6], "linear_compressibilities_along_x_y_z_per_TPa": [8.49, 8.49, 6.03], "longitudinal_sound_speed_km_per_s": 3.92, "transverse_sound_speed_km_per_s": 2.19, "mean_sound_speed_km_per_s": 2.43, "debye_temperature_K": 255, "minimum_lattice_thermal_conductivity_W_per_m_K": 0.57}, "measured": ["The measured bulk modulus is 48.1 GPa, by compression (quoted by Garcia-Sanchez et al., Journal of Materials Chemistry C, 2023).", "A bulk modulus that is fitted to volumes under pressure depends on how fast the fit lets it rise with pressure, and can be off by several per cent. At room temperature it also tends to lie below its value at 0 K.", "Measured: bulk modulus 48.1 GPa (defect chalcopyrite, powder, high-pressure experiment).", "Measured: bulk modulus 48.4 GPa (powder, high-pressure XRD in methanol-ethanol).", "Measured: density 5 g/cm³ (defect chalcopyrite)."], "structure": {"cell": {"a": 5.588, "c": 10.26}, "sites": [["Hg", "2a", 0, 0, 0], ["Ga", "2b", 0, 0, 0.5], ["Ga", "2c", 0, 0.5, 0.25], ["S", "8g", 0.2306, 0.2269, 0.6365]], "relaxed_in": "r²SCAN", "starting_structure": "a measured one from the Crystallography Open Database"}, "ground_state": {"method": "r²SCAN", "program": "dft", "energy_above_hull_meV_per_atom": 0, "magnetic_order": "none"}, "notes_on_the_results": {"notes": ["The remaining notes are on the crystal's structure and ground state.", "Learned potentials relaxed some other structures of this formula and put them higher, and DFT didn't calculate them, so one may still be lower."]}, "run_times": {"this_property": ["r²SCAN relaxation in a fixed cell for the elastic constants, 3 runs (7 atoms, 128 k-points): from 14 s (5 steps) to 20 s (6 steps) on 16 vCPUs (AMD EPYC), summing to 53 s.", "r²SCAN relaxation in a fixed cell for the elastic constants, 2 runs (7 atoms, 128 k-points): 10 s (1 step) and 49 s (5 steps) on 4 vCPUs (AMD EPYC).", "Together these used 18 vCPU-minutes."]}}